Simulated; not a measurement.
{"formula": "La4SbAs2S", "space_group": "Imma", "property": "plasma frequency and Fermi velocity", "method": {"name": "r²SCAN+rVV10", "program": "The DFT code and BoltzTraP2 26.3.1", "known_error": "In our tests on 28 metals, its plasma frequencies missed the measured ones by 13% in the median and were mostly too high, most of all in the magnets Fe and FeSn, at 1.7 and 2.6 times the measured."}, "notes": ["BoltzTraP2 interpolated the bands from 206 irreducible k-points. The sums over the Fermi surface are at 300 K, without spin–orbit coupling. The plasma frequency is Drude's, unscreened. All electrons are taken to have one mean free path λ, which isn't calculated. Correlations that make electrons heavier are left out."], "structure": {"cell": {"a": 8.751, "b": 8.791, "c": 12.388}, "sites": [["La", "8h", 0, 0.0101, 0.7498], ["La", "8i", 0.2488, 0.25, 0.9949], ["Sb", "4c", 0.25, 0.25, 0.25], ["As", "4a", 0, 0, 0], ["As", "4d", 0.25, 0.25, 0.75], ["S", "4b", 0, 0, 0.5]], "relaxed_in": "r²SCAN+rVV10", "starting_structure": "a calculated one from the Alexandria database"}, "values": {"plasma_frequency_eV": 3.24, "rms_fermi_velocity_1e5_m_per_s": 6.66, "resistivity_times_mean_free_path_1e-16_ohm_m2": 31.4, "lowest_plasma_frequency_eV": 3.23, "highest_plasma_frequency_eV": 3.26, "resistivity_times_mean_free_path_along_best_axis_1e-16_ohm_m2": 31.3, "resistivity_times_mean_free_path_along_worst_axis_1e-16_ohm_m2": 31.4}, "ground_state": {"method": "r²SCAN+rVV10", "program": "dft", "energy_above_hull_meV_per_atom": 34, "magnetic_order": "none"}, "notes_on_the_results": {"notes": ["The plasma frequency is 3.26 eV along c, 3.24 along b and 3.23 along a, with a root mean square of 3.24. On their own k-mesh, these sums have 0.27 states per eV and atom at the Fermi level.", "The resistivity times λ is 31.3 × 10⁻¹⁶ Ω m² along b, 31.3 along a and 31.4 along c, with a harmonic mean of 31.4."]}, "run_times": {"this_property": ["r²SCAN+rVV10 single point with band energies, 5 runs (16 atoms, 5×5×5 k-mesh): from 22 s (bands at 38 k-points) to 64 s (bands at 320 k-points) on 16 vCPUs (AMD EPYC), summing to 3.5 min.", "BoltzTraP2, band interpolation and Boltzmann transport, 3 runs (16 atoms, 4 bands): from 3 s (38 irreducible k-points) to 3 s (206 irreducible k-points) on 4 vCPUs (AMD EPYC), summing to 9 s.", "Together these used 57 vCPU-minutes."]}}